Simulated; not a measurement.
{"formula": "MnIO2", "space_group": "R-3m", "property": "orbital make-up of the electronic states", "method": {"name": "r²SCAN+U (U = 1.7 eV on Mn), with Löwdin's projections of the states", "program": "our DFT code", "known_error": "In our tests on eleven compounds of Cr to Ni, VASP's U, which acts on other orbitals than our DFT code's, gave the d states 1 to 9 points more of the valence edge, in one made the lowest empty state another band's, and moved the d states' centre up by up to 0.4 eV and the anion's p down by up to 0.6 in the five where those were compared, while another choice of orbitals often changes a share by 10 to 60% of itself."}, "notes": ["Our DFT code projects the states on free atoms' orbitals, made orthogonal by Löwdin's method, and our own script averages over energy, so counts and shares are approximate.", "A shell's centre is the mean energy of the middle 80% of its filled states, over all its element's atoms, and its marks are the means around their 10% and 90% points. Its count includes its share of the bonds, so a formally empty shell has one too.", "What a shell has below the lowest energy that is counted, as in the 2s bands of N, O and F, is left out, so its count can be short.", "Energies are from the Fermi level, and states are counted down to −12 eV. A shell may have gaps between its marks, so its centre is a mean and needn't be a level. Weight in a distant band can pull a mark far out, and the centre too.", "The U lowers the filled states of the shell that it acts on and raises the empty ones, so these figures depend on its size.", "Densities of states are of both spins, and are converged to about 5%, except beside narrow peaks and in dips. Those at the Fermi level are averaged over about 0.1 eV, so beside a steep edge they take in its tail.", "The rest of the states lies in shells that aren't named, such as most elements' outer s, or in no orbital, as between the atoms. Most metals' empty p shells aren't projected on, so their neighbours' counts and shares take in part of that weight.", "These states are calculated without spin–orbit coupling, which would split I 5p.", "The remaining notes are on the crystal's structure and ground state.", "r²SCAN+U can choose the wrong magnetic order, or give one to a crystal that really has none."], "caution": "The crystal's structure or ground state is in some doubt; see the notes after the results.", "values": {"filled_shells": {"Mn 3d": {"electrons_per_atom": 5.1, "centre_eV": -3.37, "lower_mark_eV": -5.4, "upper_mark_eV": -1.1}, "I 5p": {"electrons_per_atom": 4.0, "centre_eV": -3.89, "lower_mark_eV": -6.8, "upper_mark_eV": -0.7}, "O 2p": {"electrons_per_atom": 5.0, "centre_eV": -3.99, "lower_mark_eV": -6.5, "upper_mark_eV": -1.5}}, "states_at_the_fermi_level_per_eV_per_atom": 0.27, "mean_states_per_eV_per_atom_in_ranges_from_the_fermi_level": {"−1.5 to 0 eV": 0.47, "−0.3 to 0 eV": 0.28, "0 to 0.3 eV": 0.29, "0 to 1.5 eV": 0.18}, "shares_at_the_fermi_level_percent": {"I 5p": 41, "O 2p": 36, "Mn 3d": 20, "the rest": 3}, "states_at_the_fermi_level_per_eV_per_atom_of_its_element": {"Mn 3d": 0.21, "I 5p": 0.44, "O 2p": 0.19}}, "structure": {"cell": {"a": 3.365, "c": 18.75}, "sites": [["Mn", "3a", 0, 0, 0], ["I", "3b", 0, 0, 0.5], ["O", "6c", 0, 0, 0.3868]], "relaxed_in": "r²SCAN+U (U = 1.7 eV on Mn)", "starting_structure": "a calculated one from the Alexandria database"}, "ground_state": {"method": "r²SCAN+U", "program": "our DFT code", "energy_above_hull_meV_per_atom": 319, "magnetic_order": "antiferromagnetic"}, "notes_on_the_results": {"notes": ["Within 1.5 eV of the Fermi level the density of states, per eV and atom and averaged over about 0.1 eV, is highest (0.75) at −0.75 eV. It stays above half of that from −1.48 to −0.38 eV. Within 1.5 eV of the Fermi level it is lowest (0.044) at the upper end of that range.", "The remaining notes are on the crystal's structure and ground state.", "The electrons with a U may settle in several states, and this is the lowest that a search found in this cell.", "The crystal comes out as a metal with its U, which suits insulators: a U favours moments, and an order of charges or orbitals that would open a gap can be missed."]}, "run_times": {"this_property": ["Our DFT code, r²SCAN+U single point with density of states (8 atoms, 12×12×12 k-mesh, 23×23×23 k-mesh for the density of states, spin-polarised): 1.8 min on 16 vCPUs (Intel Xeon)."]}}